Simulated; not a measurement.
{"formula": "Sr2SnGe", "space_group": "P2_1/m", "property": "Bader charges", "method": {"name": "r²SCAN, with Bader's analysis of the density", "program": "our DFT code", "known_error": "In our tests on over 100 crystals, our DFT code's and VASP's mean charges of an element differed by 0.01 e in the median, and by about 0.3 e at most, in perchlorates, where our DFT code's match a calculation with all the electrons."}, "notes": ["A Bader charge is not an oxidation state: in a salt it's usually smaller, and in an alloy it also counts how the atoms share the space.", "Our own script averages the atoms' charges, and gives any maximum of the density on a bond between two like atoms of a non-metal or metalloid to those atoms.", "Electrons between the atoms, as in an electride, count as an atom's unless the density has a maximum there.", "The values leave out spin–orbit coupling."], "values": {"mean_charges_e": {"Sr": 1.32, "Sn": -1.21, "Ge": -1.44}, "mean_basin_volumes_Å3": {"Sr": 22.2, "Sn": 43.8, "Ge": 39.2}}, "structure": {"cell": {"a": 6.397, "b": 4.347, "c": 9.499, "beta": 105.3}, "sites": [["Sr", "2e", 0.1956, 0.25, 0.4261], ["Sr", "2e", 0.7142, 0.25, 0.9378], ["Sn", "2e", 0.6376, 0.25, 0.2853], ["Ge", "2e", 0.1352, 0.25, 0.7878]], "relaxed_in": "r²SCAN", "starting_structure": "a calculated one from the Alexandria database"}, "ground_state": {"method": "r²SCAN", "program": "our DFT code", "energy_above_hull_meV_per_atom": 14, "magnetic_order": "none"}, "run_times": {"this_property": ["Our DFT code, r²SCAN single point with Bader charges (8 atoms, 360 k-points): 14 s on 16 vCPUs (AMD EPYC)."]}}